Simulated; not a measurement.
{"formula": "C4H4FN3O", "space_group": "P2_1/c", "property": "orbital make-up of the electronic states", "method": {"name": "r²SCAN+rVV10, with Löwdin's projections of the states", "program": "our DFT code", "known_error": "In our tests on 61 crystals, our DFT code and VASP agreed within 0.05 eV on a centre and 1 point on a share nine times in ten, but another choice of orbitals often changes a share by 10 to 60% of itself, and typically moves a centre by 0.1 eV, or by 0.3 for an early metal's d and 0.7 for a metal's p."}, "notes": ["Our DFT code projects the states on free atoms' orbitals, made orthogonal by Löwdin's method, and our own script averages over energy, so counts and shares are approximate.", "A shell's centre is the mean energy of the middle 80% of its filled states, over all its element's atoms, and its marks are the means around their 10% and 90% points. Its count includes its share of the bonds, so a formally empty shell has one too.", "Energies are from the valence-band top, and states are counted down to −12 eV. A shell may have gaps between its marks, so its centre is a mean and needn't be a level. Weight in a distant band can pull a mark far out, and the centre too.", "The shares of the highest filled and the lowest empty state are means over any states that are degenerate with them. Those within 0.3 eV can differ, since a flatter band nearby can outweigh that state.", "The rest of the states lies in shells that aren't named, such as most elements' outer s, or in no orbital, as between the atoms.", "The remaining notes are on the crystal's structure and ground state.", "In a crystal of molecules, the gap in r²SCAN+rVV10 was typically 35 to 45% narrower than by G₀W₀ in our tests."], "caution": "Some of these results are doubtful; see the notes after them.", "structure": {"cell": {"a": 3.968, "b": 9.448, "c": 12.929, "beta": 103.92}, "sites": [["C", "4e", 0.0228, 0.008, 0.1377], ["C", "4e", 0.0545, 0.2393, 0.6294], ["C", "4e", 0.1077, 0.6307, 0.4087], ["C", "4e", 0.4471, 0.1399, 0.2643], ["H", "4e", 0.0788, 0.0957, 0.888], ["H", "4e", 0.0616, 0.0261, 0.6071], ["H", "4e", 0.2261, 0.6243, 0.9935], ["H", "4e", 0.4255, 0.5804, 0.7512], ["O", "4e", 0.3024, 0.6377, 0.1559], ["N", "4e", 0.061, 0.6191, 0.9203], ["N", "4e", 0.299, 0.0137, 0.2225], ["N", "4e", 0.3213, 0.2377, 0.7152], ["F", "4e", 0.3871, 0.6356, 0.492]], "relaxed_in": "r²SCAN+rVV10", "starting_structure": "a measured one from the Crystallography Open Database"}, "values": {"filled_shells": {"C 2p": {"electrons_per_atom": 2.1, "centre_eV": -6.23, "lower_mark_eV": -9.9, "upper_mark_eV": -1.7}, "H 1s": {"electrons_per_atom": 0.5, "centre_eV": -7.54, "lower_mark_eV": -10.2, "upper_mark_eV": -5.1}, "O 2p": {"electrons_per_atom": 4.7, "centre_eV": -3.1, "lower_mark_eV": -6.7, "upper_mark_eV": -1.0}, "N 2p": {"electrons_per_atom": 3.8, "centre_eV": -5.25, "lower_mark_eV": -10.3, "upper_mark_eV": -1.0}, "F 2p": {"electrons_per_atom": 5.2, "centre_eV": -6.49, "lower_mark_eV": -9.6, "upper_mark_eV": -3.8}}, "shares_within_0.3_eV_of_the_valence_band_top_percent": {"C 2p": 41, "N 2p": 32, "O 2p": 16, "F 2p": 9, "the rest": 2}, "shares_within_0.3_eV_of_the_conduction_band_bottom_percent": {"C 2p": 62, "N 2p": 32, "the rest": 5}, "shares_of_the_highest_filled_state_percent": {"C 2p": 42, "N 2p": 34, "O 2p": 15, "F 2p": 8, "the rest": 2}, "shares_of_the_lowest_empty_state_percent": {"C 2p": 61, "N 2p": 33, "the rest": 6}}, "ground_state": {"method": "r²SCAN+rVV10", "program": "our DFT code", "energy_above_hull_meV_per_atom": 187, "magnetic_order": "none"}, "notes_on_the_results": {"notes": ["What a shell has below the lowest energy that is counted, as in the 2s bands of N, O and F, is left out, so its count can be short. That limit may run through a band here, so the marks and centres of H 1s and N 2p may depend on it."]}, "run_times": {"this_property": ["Our DFT code, r²SCAN+rVV10 single point with density of states (52 atoms, 63 k-points, 420-point k-mesh for the density of states): 2.3 min on 16 vCPUs (Intel Xeon)."]}}